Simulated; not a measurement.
{"formula": "CaAu8In2", "space_group": "C2/m", "property": "electric field gradients and quadrupole couplings", "method": {"name": "r²SCAN", "program": "dft", "known_error": "These runs use's own PAW data, which differ from the ground state's."}, "notes": ["The gradients are for atoms at rest. Vzz is the tensor's principal value of largest size. A coupling is the size of eQVzz/h, for the isotope's tabulated quadrupole moment Q (Stone, IAEA, INDC(NDS)-0833, 2021). A site's number counts its element's sites in the structure's order.", "Spin–orbit coupling is left out, which can move the gradients at and beside Au and In. In our tests it moved some heavy elements' by next to nothing, and Bi's in Bi₂Se₃ by over half."], "caution": "Some of these results are doubtful; see the notes after them.", "structure": {"cell": {"a": 15.513, "b": 4.135, "c": 6.836, "beta": 107.56}, "sites": [["Ca", "2a", 0, 0, 0], ["Au", "4i", 0.0944, 0, 0.4595], ["Au", "4i", 0.1769, 0, 0.9167], ["Au", "4i", 0.3567, 0, 0.7939], ["Au", "4i", 0.4589, 0, 0.2768], ["In", "4i", 0.2807, 0, 0.3402]], "relaxed_in": "r²SCAN", "starting_structure": "a calculated one from the Alexandria database"}, "values": {"sites": {"Ca": {"Vzz_1e21_V_per_m2": 0.49, "asymmetry": 0.73, "isotope": "43Ca", "quadrupole_coupling_size_MHz": 0.48, "highest_NQR_line_MHz": 0.097}, "Au1": {"Vzz_1e21_V_per_m2": 4.82, "asymmetry": 0.4, "Vzz_axis": "at 47° to its shortest bond (to In)", "isotope": "197Au", "quadrupole_coupling_size_MHz": 63.7, "highest_NQR_line_MHz": 32.7}, "Au2": {"Vzz_1e21_V_per_m2": 6.76, "asymmetry": 0.51, "Vzz_axis": "along its bonds to Au and Ca", "isotope": "197Au", "quadrupole_coupling_size_MHz": 89.4, "highest_NQR_line_MHz": 46.6}, "Au3": {"Vzz_1e21_V_per_m2": 10.3, "asymmetry": 0.92, "Vzz_axis": "at 48° to its shortest bond (to In)", "isotope": "197Au", "quadrupole_coupling_size_MHz": 136, "highest_NQR_line_MHz": 76.7}, "Au4": {"Vzz_1e21_V_per_m2": 5.72, "asymmetry": 0.83, "Vzz_axis": "at 41° to its shortest bond (to In)", "isotope": "197Au", "quadrupole_coupling_size_MHz": 75.7, "highest_NQR_line_MHz": 42.0}, "In": {"Vzz_1e21_V_per_m2": 4.77, "asymmetry": 0.82, "isotope": "115In", "quadrupole_coupling_size_MHz": 89.0, "highest_NQR_line_MHz": 14.0}}}, "ground_state": {"method": "r²SCAN", "program": "dft", "energy_above_hull_meV_per_atom": 64, "magnetic_order": "none"}, "notes_on_the_results": {"notes": ["At Au2, a coarser mesh of k-points changes the gradient by 5%.", "By Löwdin's projections in the DFT code, Au2's d orbitals hold 9.72 electrons, and dxy + dx²−y² − (dxz + dyz)/2 − dz² is 0.00, with z along the axis of Vzz; Au3's d orbitals hold 9.70 electrons, and dxy + dx²−y² − (dxz + dyz)/2 − dz² is 0.00, with z along the axis of Vzz; Au4's d orbitals hold 9.73 electrons, and dxy + dx²−y² − (dxz + dyz)/2 − dz² is 0.00, with z along the axis of Vzz. These counts move charge from anions to cations, so they compare only between sites with like neighbours, and to about 0.03 electron. A positive imbalance makes Vzz more positive, but uneven p orbitals, which aren't counted, often outweigh it.", "The gradient at Au1, Au2, Au3 and Au4 is less sure than the known error says. Those of linear gold(I) were 11 to 38% too small, and those of square-planar gold(III) up to 1.9 mm/s off, most of all where the measured one is near zero.", "At Ca and In, a coarser mesh of k-points may change the gradient by up to a quarter, or by 0.04 × 10²¹ V/m² where it is small.", "Where the asymmetry is near 1, Vzz's sign and axis say little."]}, "run_times": {"this_property": ["r²SCAN single point with electric field gradients (11 atoms, 1,024 k-points): 56 s on 16 vCPUs (Intel Xeon).", "r²SCAN single point with electric field gradients on a coarser k-mesh as a check (11 atoms, 450 k-points): 60 s on 4 vCPUs (Intel Xeon).", "r²SCAN single point (11 atoms, 432 k-points): 16 s on 16 vCPUs (Intel Xeon).", "Together these used 23 vCPU-minutes."]}}